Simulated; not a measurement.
{"formula": "Zn2Te2O7", "space_group": "P1", "property": "band gap under pressure", "method": {"name": "r²SCAN, from cells of slightly less and more volume with the shape and atoms relaxed, at 0 K", "program": "dft", "known_error": "In our tests of r²SCAN on nine mostly stiff crystals without moments, the gap's dE/d ln V was on average 1.0 eV from the measured one and its dE/dP 7 meV per GPa, though a soft crystal's error per GPa can be many times that."}, "notes": ["The slopes leave out spin–orbit coupling, which can change them.", "The remaining notes are on the crystal's structure and ground state.", "The gap of an oxide of Zn, Cd, In or tetravalent Sn in r²SCAN is often half the real one."], "caution": "Some of these results are doubtful; see the notes after them.", "values": {"gap_slope_with_pressure_meV_per_GPa": null, "gap_slope_with_log_volume_eV": null, "least_direct_gap_slope_with_log_volume_eV": null, "hydrostatic_bulk_modulus_GPa": 62.1}, "structure": {"cell": {"a": 5.265, "b": 5.354, "c": 10.575, "alpha": 97.47, "beta": 90.92, "gamma": 93.47}, "sites": [["Zn", "1a", 0, 0, 0], ["Zn", "1a", 0.1042, 0.6268, 0.2624], ["Zn", "1a", 0.4965, 0.0286, 0.7949], ["Zn", "1a", 0.6152, 0.7239, 0.4783], ["Te", "1a", 0.194, 0.0957, 0.514], ["Te", "1a", 0.4019, 0.5307, 0.0059], ["Te", "1a", 0.6158, 0.22, 0.2589], ["Te", "1a", 0.9386, 0.5652, 0.7526], ["O", "1a", 0.1096, 0.2694, 0.679], ["O", "1a", 0.1253, 0.7158, 0.0823], ["O", "1a", 0.2549, 0.6762, 0.8399], ["O", "1a", 0.273, 0.2083, 0.9313], ["O", "1a", 0.3136, 0.8567, 0.3794], ["O", "1a", 0.3415, 0.3788, 0.1802], ["O", "1a", 0.3695, 0.3622, 0.4509], ["O", "1a", 0.4174, 0.9348, 0.6151], ["O", "1a", 0.7026, 0.3593, 0.8222], ["O", "1a", 0.7766, 0.5379, 0.3232], ["O", "1a", 0.7936, 0.8501, 0.8486], ["O", "1a", 0.7872, 0.2118, 0.1036], ["O", "1a", 0.866, 0.0558, 0.4468], ["O", "1a", 0.8978, 0.6748, 0.5978]], "relaxed_in": "r²SCAN", "starting_structure": "a calculated one from the Alexandria database"}, "ground_state": {"method": "r²SCAN", "program": "dft", "energy_above_hull_meV_per_atom": 85, "band_gap_eV": 2.23, "band_gap_with_spin_orbit_eV": 2.23, "magnetic_order": "none"}, "notes_on_the_results": {"notes": ["With 2% less and more volume (steps of 0.02 in ln V), and the shape and atoms relaxed, the pressure changes by +1.30 and −1.18 GPa, which is a bulk modulus of 62.1 GPa. Each 1% of volume changes a by 0.27%, b by 0.47% and c by 0.27%, and the angles too.", "The r²SCAN gap changes by −30 meV when squeezed and by +21 meV when stretched. Those make no single slope. The squeezed side alone gives a dE/d ln V of 1.50 eV and the stretched side 1.07, and neither counts as a result.", "The least direct gap changes by −12 meV when squeezed and by +2 meV when stretched. Those make no single slope. The squeezed side alone gives a dE/d ln V of 0.58 eV and the stretched side 0.08, and neither counts as a result."]}, "run_times": {"this_property": ["r²SCAN relaxation in a fixed cell, 11 runs (22 atoms, 140 k-points): from 42 s (6 steps) to 2.4 min (8 steps) on 16 vCPUs, summing to 14 min.", "r²SCAN single point with band energies, 3 runs (22 atoms): from 9 s to 12 s (both of those: 36 k-points, bands at 38 k-points) on 16 vCPUs, summing to 31 s.", "Together these used 3.7 vCPU-hours."]}}